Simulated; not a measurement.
{"formula": "C28H22N8O6", "space_group": "P-1", "property": "band gap", "method": {"name": "HSE06, without phonons or spin–orbit coupling, but for the values that name the coupling", "program": "dft", "known_error": ""}, "notes": ["HSE06's band edges were sought on its k-mesh, at points where the ground state's bands lie at or near their edges, and where its own levels pointed to a narrower gap. So a place that symmetry doesn't fix is usually taken from those bands, and is only rough.", "Coordinates of k are in the reciprocal axes of the conventional cell."], "structure": {"cell": {"a": 6.309, "b": 9.444, "c": 10.493, "alpha": 96.9, "beta": 102.48, "gamma": 95.67}, "sites": [["C", "2i", 0.0513, 0.3947, 0.3738], ["C", "2i", 0.0796, 0.1792, 0.4717], ["C", "2i", 0.0983, 0.1239, 0.8109], ["C", "2i", 0.1209, 0.8542, 0.2224], ["C", "2i", 0.1474, 0.9966, 0.857], ["C", "2i", 0.1551, 0.5195, 0.333], ["C", "2i", 0.181, 0.3014, 0.4377], ["C", "2i", 0.1756, 0.6355, 0.6485], ["C", "2i", 0.1863, 0.7224, 0.2667], ["C", "2i", 0.2161, 0.0852, 0.1646], ["C", "2i", 0.2601, 0.7606, 0.6102], ["C", "2i", 0.2814, 0.9615, 0.2103], ["C", "2i", 0.313, 0.6478, 0.9662], ["C", "2i", 0.3779, 0.4999, 0.9769], ["H", "2i", 0.0629, 0.7493, 0.9193], ["H", "2i", 0.1752, 0.1027, 0.5196], ["H", "2i", 0.2293, 0.2035, 0.8038], ["H", "2i", 0.285, 0.5643, 0.6929], ["H", "2i", 0.3153, 0.9753, 0.8881], ["H", "2i", 0.3182, 0.4365, 0.8789], ["H", "2i", 0.3344, 0.17, 0.1505], ["H", "2i", 0.3572, 0.3265, 0.4626], ["H", "2i", 0.2865, 0.4485, 0.04], ["H", "2i", 0.4359, 0.7886, 0.6276], ["H", "2i", 0.4526, 0.9472, 0.2365], ["O", "2i", 0.0359, 0.6246, 0.2935], ["O", "2i", 0.0985, 0.6488, 0.9417], ["O", "2i", 0.4429, 0.7555, 0.9754], ["N", "2i", 0.0054, 0.1058, 0.1311], ["N", "2i", 0.1381, 0.8532, 0.5525], ["N", "2i", 0.3595, 0.5486, 0.3289], ["N", "2i", 0.38, 0.6806, 0.2861]], "relaxed_in": "r²SCAN+rVV10", "starting_structure": "a measured one from the Crystallography Open Database"}, "values": {"band_gap_eV": 3.98, "gap_type": "indirect, but nearly direct", "valence_top_at": "zone-boundary point k = (0.5, 0, 0)", "conduction_bottom_at": "near k = (0.05, 0.2, −0.14)", "least_direct_gap_eV": 4.01, "least_direct_gap_at": "Γ", "band_gap_with_spin_orbit_eV": 3.98}, "ground_state": {"method": "r²SCAN+rVV10", "program": "dft", "energy_above_hull_meV_per_atom": 260, "band_gap_eV": 3.04, "magnetic_order": "none"}, "notes_on_the_results": {"notes": ["Spin–orbit coupling doesn't change the gap in r²SCAN on this structure, and so is taken not to change HSE06's.", "The remaining notes are on the crystal's structure and ground state.", "Its volume ends 8% smaller than in the measured structure from which it began. The calculation leaves out thermal and zero-point expansion."]}, "run_times": {"this_property": ["HSE06 single point with band energies (64 atoms, 12 k-points, bands at 8 k-points): 32 s on 32 vCPUs (Intel Xeon).", "r²SCAN single point, 2 runs (64 atoms): 14 s (16 k-points) and 24 s (72 k-points) on 16 vCPUs (Intel Xeon).", "r²SCAN single point with band energies, 3 runs (64 atoms, 16 k-points): from 17 s (bands at 15 k-points) to 43 s (bands at 76 k-points) on 16 vCPUs (Intel Xeon), summing to 94 s.", "r²SCAN+SOC single point with band energies (64 atoms, 16 k-points, with a search for the band edges over many further k-points): 29 s on 16 vCPUs (Intel Xeon).", "Together these used 60 vCPU-minutes.", "Of these, the runs added for a study of the band edges with spin–orbit coupling (methods run: r²SCAN, r²SCAN+SOC) used 43 vCPU-minutes.", "A calculation may also rest on runs that weren't added for it."]}}